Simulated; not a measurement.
{"formula": "Ag3PaCl8", "space_group": "C222", "property": "refractive index and optical absorption", "method": {"name": "r²SCAN+rVV10 by independent particles, moved to HSE06's gap, without excitons, local fields, phonons or spin–orbit coupling", "program": "dft", "known_error": "In our tests on 54 crystals with direct gaps over 1.2 eV, it missed the refractive index measured below the gap by 3% on average, while Abbe numbers were about a quarter too high, and absorption near the edge was often only half the measured."}, "notes": ["The onsets share the error of HSE06's gap. In our three tests on gaps that end in an empty f level, HSE06 without spin–orbit coupling lay 0 to 1.1 eV above the measured optical gap.", "The remaining notes are on the crystal's structure and ground state.", "Few compounds of Pa have been made, so a missing competing phase is likelier than usual.", "Where empty 5f levels set the gap, that in r²SCAN+rVV10 can be far narrower than a hybrid functional's, and we haven't tested it against measurement.", "With spin–orbit coupling a gap in r²SCAN+rVV10 is usually too narrow, so it needn't be nearer the real one than the gap without."], "caution": "Some of these results are doubtful; see the notes after them.", "structure": {"cell": {"a": 9.519, "b": 8.45, "c": 7.925}, "sites": [["Ag", "2a", 0, 0, 0], ["Ag", "4k", 0.25, 0.25, 0.9576], ["Pa", "2d", 0, 0, 0.5], ["Cl", "4g", 0, 0.3026, 0], ["Cl", "4h", 0, 0.2948, 0.5], ["Cl", "8l", 0.2002, -0.0033, 0.7235]], "relaxed_in": "r²SCAN+rVV10", "starting_structure": "a calculated one from the Alexandria database"}, "values": {"refractive_index_at_long_wavelengths": 1.93, "electronic_permittivity": 3.74, "refractive_index_at_589_nm": 2.0, "refractive_index_at_589_nm_by_polarisation": {"along a": 2.02, "along b": 1.98, "along c": 2.01}, "birefringence_at_long_wavelengths": 0.032, "birefringence_at_589_nm": 0.039, "abbe_number": null, "onset_of_direct_absorption_at_1_per_μm_eV": 2.88, "onset_above_band_gap_eV": 0.23, "onset_of_direct_absorption_at_10_per_μm_eV": 3.89, "direct_absorption_at_589_nm_per_μm": 0, "efficiency_of_an_ideal_solar_cell_0.5_μm_thick_by_direct_absorption_percent": 5.8}, "ground_state": {"method": "r²SCAN+rVV10", "program": "dft", "energy_above_hull_meV_per_atom": 54, "magnetic_order": "none"}, "notes_on_the_results": {"notes": ["Every transition is moved up by 1.34 eV, which makes the least direct gap 2.68 eV, as in HSE06. The band gap in HSE06 is 2.65 eV, and without phonons nothing is absorbed between the two.", "The transition across r²SCAN+rVV10's least direct gap, at Γ, is forbidden or nearly so: its Kane energy 2|p|²/m is under 0.01 eV. No transition at that point up to 3.0 eV higher has a mean Kane energy of 1 eV.", "Some polarisation reaches 1 per μm at 2.86 eV, and at 3.01 eV all of them do, a spread of 0.15 eV. By axis, it is first reached at 3.00 eV along a, 3.01 eV along b and 2.86 eV along c.", "Up to 10 eV, the mean ε₂, smoothed by 0.1 eV, has 6 peaks, of which the lowest in energy and the most prominent are 0.77 at 3.2 eV, 1.3 at 4.4 eV, 3.6 at 7.7 eV and 3.2 at 9.2 eV.", "The mean index rises by 0.0722 from 656 to 486 nm, for an Abbe number of 13.9, which doesn't count, since the crystal absorbs at or near those wavelengths.", "Sunlight (AM1.5G) offers 4.5 mA/cm² above the band gap of 2.65 eV, of which a film 500 nm thick on a mirror, with no reflection at its front, absorbs 2.7. With only the radiative loss of a perfect absorber with that gap, a film's efficiency would be 5.8%. That is as uncertain as the absorption near the edge.", "The shift exceeds the gap that it corrects, so the strength of the absorption near the edge is uncertain. If p, d or f levels of Pa form a band edge, spin–orbit coupling mixes them, which can brighten a weak or forbidden transition, though not one that parity forbids, and can shrink the spread between polarisations. r²SCAN+rVV10 misplaces the f levels of Pa, so the transitions from or to them are unreliable.", "Spin–orbit coupling, which is left out, narrows the least direct gap by 0.25 eV, and may move the onsets by as much.", "The remaining notes are on the crystal's structure and ground state.", "The crystal's relaxation moved far from the starting structure."]}, "run_times": {"this_property": ["HSE06 single point with band energies (12 atoms, 64 k-points, bands at 2 k-points): 5.7 min on 16 vCPUs (Intel Xeon).", "r²SCAN+rVV10 single point with independent-particle optics (12 atoms, 60 k-points, 30-point k-mesh for the optics, 133 bands, k·p interpolation between the k-points): 2.7 min on 4 vCPUs (Intel Xeon).", "r²SCAN+rVV10 single point with independent-particle optics (12 atoms, 60 k-points, 1 k-point for the optics, 31 empty bands): 91 s on 4 vCPUs (Intel Xeon).", "Together these used 1.8 vCPU-hours."]}}